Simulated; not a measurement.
{"formula": "Mo3S4", "space_group": "P-1", "property": "surface energy and work function", "of": {"face": "(1 0 -1)", "termination": "2 S, with Mo at 0.85 Å beneath it as cut"}, "method": {"name": "r²SCAN on a slab", "program": "dft", "known_error": "In our r²SCAN tests on four faces of Fe and Ni, work functions were 0.25 to 1.0 eV too low, and Fe's mean surface energy matched measurement; other magnets' are untested."}, "notes": ["Those differ slightly, which adds to the error of any difference between the runs, and can by itself fail a check.", "The slab was started in the crystal's magnetic order, and no other was tried at the face.", "The surface stress is rough: in our test on one face of a metal, it went from 0.8 to 1.9 N/m with the mesh and the thickness.", "The cut breaks 14.9 Mo–S (2.40 to 2.61 Å) and 2.5 Mo–Mo (2.87 Å) bonds per nm², for the two new faces together.", "The slab is bare and stoichiometric. A learned potential (PET-OMat) chose its cut and starting positions, from which r²SCAN relaxed it. A reconstruction may have been missed, and no other thickness was tried.", "The remaining notes are on the crystal's structure and ground state.", "The measured crystal that matches it was made under high pressure, and may be only metastable at normal pressure.", "A real form can lie above another if it is made at high pressure or temperature. DFT can also misrank two forms, as r²SCAN puts rutile above anatase, and hcp Co above bcc."], "caution": "The crystal's structure or ground state is in some doubt; see the notes after the results.", "structure": {"cell": {"a": 6.394, "b": 6.653, "c": 6.833, "alpha": 104.18, "beta": 117.53, "gamma": 103.95}, "sites": [["Mo", "2i", 0.0155, 0.0136, 0.3074], ["Mo", "2i", 0.2876, 0.5017, 0.0057], ["Mo", "2i", 0.4428, 0.9815, 0.6766], ["S", "2i", 0.0115, 0.705, 0.4301], ["S", "2i", 0.0579, 0.7689, 0.9769], ["S", "2i", 0.4475, 0.2143, 0.0324], ["S", "2i", 0.4622, 0.2788, 0.5464]], "relaxed_in": "r²SCAN", "starting_structure": "a measured one from the Crystallography Open Database", "slab": {"atoms": 56, "thickness_A": 11.3, "surface_cell": {"a": 6.87, "b": 11.78, "gamma": 93.1}}}, "values": {"surface_energy_J_per_m2": 1.02, "work_function_eV": 4.86, "tensile_surface_stress_averaged_over_directions_N_per_m": 0.9, "outer_atoms_move_out_from_slab_middle_A": {"S": {"least": -0.06, "greatest": 0.16}}}, "ground_state": {"method": "r²SCAN", "program": "dft", "energy_above_hull_meV_per_atom": 74, "magnetic_order": "antiferromagnetic"}, "notes_on_the_results": {"notes": ["The remaining notes are on the crystal's structure and ground state.", "Another structure of this formula, a measured one (COD 1539033) in space group R-3, lies 23 meV per atom below the crystal.", "DFT often gives a metal weak moments that the real one lacks, so this one's may not be real."]}, "run_times": {"this_property": ["The learned potential PET-OMat, first guess at the structure, which DFT may not use (28 atoms): 10 s on 4 vCPUs (AMD EPYC).", "The learned potential PET-OMat, screening and relaxations of candidate slabs, 4 runs: from 57 s (at most 96 atoms, 1 face) to 3.0 min (at most 148 atoms, 5 faces) on 16 vCPUs (AMD EPYC), summing to 7.5 min.", "r²SCAN relaxation in a fixed cell, 2 runs (56 atoms, 20 k-points, spin-polarised, cell with vacuum, 6 steps): 20 to 21 min each on 16 vCPUs.", "r²SCAN relaxation in a fixed cell (56 atoms, 24 k-points, spin-polarised, cell with vacuum, 9 steps): 3.9 h on 32 vCPUs (Intel Xeon).", "r²SCAN single point, 8 runs: from 53 s (56 atoms, 42 k-points, cell with vacuum) to 6.0 min (56 atoms, 40 k-points, spin-polarised, cell with vacuum) on 16 vCPUs (AMD EPYC), summing to 19 min.", "r²SCAN relaxation in a fixed cell, with its SCF unconverged (56 atoms, 24 k-points, spin-polarised, cell with vacuum): 51 min on 16 vCPUs (AMD EPYC).", "r²SCAN relaxation in a fixed cell, 3 runs (56 atoms, 24 k-points, spin-polarised, cell with vacuum): from 4.7 min (13 steps) to 6.1 min (11 steps) on 16 vCPUs, summing to 16 min.", "Together these used 159 vCPU-hours.", "These runs were for 4 cuts of its faces together."]}}